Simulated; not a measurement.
{"formula": "ScSb3S6", "space_group": "P2_1/m", "property": "spin–orbit splittings at the band edges", "method": {"name": "r²SCAN with spin–orbit coupling", "program": "dft", "known_error": "In our tests on 11 semiconductors with no atom heavier than tellurium, r²SCAN's split-off energies were typically 5% under the measured ones (in Carrier and Wei, arXiv:cond-mat/0403409), while its gaps are usually too narrow, and its spin splittings have had only one test against measurement (Sakano et al., arXiv:1205.3005)."}, "notes": ["The bands, and so the gap, were made self-consistent with spin–orbit coupling, with no atom moved.", "The crystal has an inversion, which with time reversal keeps every level twofold, so no band's spins are split.", "Coordinates of k are in the reciprocal axes of the conventional cell.", "The remaining notes are on the crystal's structure and ground state.", "Without spin–orbit coupling, a narrow gap in r²SCAN+rVV10 of a compound of Sb, Te, Hg or Tl can be too wide as well as too narrow."], "structure": {"cell": {"a": 10.998, "b": 3.721, "c": 11.532, "beta": 97.74}, "sites": [["Sc", "2e", 0.1814, 0.25, 0.0227], ["Sb", "2e", 0.3367, 0.25, 0.4043], ["Sb", "2e", 0.5734, 0.25, 0.1648], ["Sb", "2e", 0.9869, 0.25, 0.7122], ["S", "2e", 0.1138, 0.25, 0.4342], ["S", "2e", 0.2728, 0.25, 0.7954], ["S", "2e", 0.6306, 0.25, 0.4496], ["S", "2e", 0.6298, 0.25, 0.9667], ["S", "2e", 0.7981, 0.25, 0.8036], ["S", "2e", 0.9544, 0.25, 0.1003]], "relaxed_in": "r²SCAN+rVV10", "starting_structure": "a calculated one from the Alexandria database"}, "values": {"r²SCAN_gap_without_the_coupling_eV": 0.99, "r²SCAN_gap_with_the_coupling_eV": 0.97, "valence_top_at": "near k = (0.08, 0, 0.08)", "conduction_bottom_at": "near k = (0.21, 0, 0.12)", "valence_spin_splitting_meV": 0, "valence_spin_splitting_coefficient_α_eV_Å": 0, "conduction_spin_splitting_meV": 0, "conduction_spin_splitting_coefficient_α_eV_Å": 0}, "ground_state": {"method": "r²SCAN+rVV10", "program": "dft", "energy_above_hull_meV_per_atom": 50, "magnetic_order": "none"}, "notes_on_the_results": {"notes": ["Without the coupling, neither edge is a threefold level that lies clear of the other bands, so no split-off energy is given."]}, "run_times": {"this_property": ["r²SCAN single point (20 atoms, 24 k-points): 11 s on 4 vCPUs (AMD EPYC).", "r²SCAN single point (20 atoms, 90 k-points): 13 s on 16 vCPUs (AMD EPYC).", "r²SCAN single point with band energies, 2 runs (20 atoms, 24 k-points): 6 s (bands at 17 k-points) and 9 s (bands at 57 k-points) on 16 vCPUs (AMD EPYC).", "r²SCAN single point with band energies, 2 runs (20 atoms, 24 k-points, bands at 11 k-points): 12 to 13 s each on 4 vCPUs (AMD EPYC).", "r²SCAN+SOC single point with band energies (20 atoms, 24 k-points, with a search for the band edges over many further k-points): 20 s on 16 vCPUs (AMD EPYC).", "Together these used 15 vCPU-minutes."]}}